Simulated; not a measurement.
{"formula": "CoCr2SeS3", "space_group": "Imm2", "property": "refractive index and optical absorption", "method": {"name": "r²SCAN by independent particles, moved to HSE06's gap, without excitons, local fields, phonons or spin–orbit coupling", "program": "dft", "known_error": "We have no test on magnets, and in our tests on 54 other crystals with direct gaps over 1.2 eV, it missed the refractive index measured below the gap by 3% on average."}, "notes": ["HSE06 can open a false gap in a magnetic chalcogenide, pnictide or intermetallic compound of V, Cr, Fe, Co or Ni that is really a metal, or make a real gap far too wide: in one of our tests three times the measured one.", "The onsets share the error of HSE06's gap. In our tests on 44 magnetic insulators of 3d metals, HSE06 missed the measured gap, mostly an edge of absorption, by 0.7 eV on average, and was usually too wide.", "Coordinates of k are in the reciprocal axes of the conventional cell.", "The remaining notes are on the crystal's structure and ground state.", "r²SCAN's large moments can open a gap in a chalcogenide or pnictide of Fe, Co or Ni that is really a metal, as FeSe is, though a real gap may also be over twice as wide.", "r²SCAN can choose the wrong magnetic order, or give one to a crystal that really has none."], "caution": "Some of these results are doubtful; see the notes after them.", "structure": {"cell": {"a": 7.107, "b": 7.095, "c": 10.038}, "sites": [["Co", "2a", 0, 0, 0], ["Co", "2b", 0, 0.5, 0.2715], ["Cr", "4c", 0.2491, 0, 0.3965], ["Cr", "4d", 0, 0.2427, 0.6426], ["Se", "4c", 0.2608, 0, 0.147], ["S", "4c", 0.2363, 0, 0.6369], ["S", "4d", 0, 0.2312, 0.4031], ["S", "4d", 0, 0.271, 0.8814]], "relaxed_in": "r²SCAN", "starting_structure": "a calculated one from the Alexandria database"}, "values": {"refractive_index_at_long_wavelengths": 3.09, "electronic_permittivity": 9.57, "refractive_index_at_589_nm": 4.41, "refractive_index_at_589_nm_by_polarisation": {"along a": 4.34, "along b": 4.21, "along c": 4.66}, "birefringence_at_long_wavelengths": 0.038, "birefringence_at_589_nm": 0.447, "abbe_number": null, "onset_of_direct_absorption_at_1_per_μm_eV": 1.88, "onset_above_band_gap_eV": 0.5, "onset_of_direct_absorption_at_10_per_μm_eV": 1.98, "direct_absorption_at_589_nm_per_μm": 40, "efficiency_of_an_ideal_solar_cell_0.5_μm_thick_by_direct_absorption_percent": 17.5}, "ground_state": {"method": "r²SCAN", "program": "dft", "energy_above_hull_meV_per_atom": 10, "magnetic_order": "ferrimagnetic"}, "notes_on_the_results": {"notes": ["Every transition is moved up by 1.10 eV, which makes the least direct gap 1.80 eV, as in HSE06. The band gap in HSE06 is 1.39 eV, and without a phonon or the flip of a spin nothing is absorbed between the two.", "The transition across r²SCAN's least direct gap, at a point near k = (0.56, 0, 0), is forbidden or nearly so: its Kane energy 2|p|²/m is under 0.01 eV. The first transition at that point whose mean Kane energy is 1 eV or more lies 1.77 eV higher.", "Some polarisation reaches 1 per μm at 1.87 eV, and at 1.95 eV all of them do, a spread of 0.08 eV. By axis, it is first reached at 1.87 eV along a, 1.90 eV along b and 1.95 eV along c.", "Up to 9 eV, the mean ε₂, smoothed by 0.1 eV, has peaks of 12 at 2.2 eV, 11 at 4.5 eV and 8.4 at 6.4 eV.", "Light of 589 nm lies above the direct gap, so the index there is the real part of a complex one, which we haven't tested and which can change fast with the wavelength. The mean index doesn't rise from 656 nm to 486, where it is 4.18 and 2.81, so it has no Abbe number.", "Sunlight (AM1.5G) offers 33.3 mA/cm² above the band gap of 1.39 eV, of which a film 500 nm thick on a mirror, with no reflection at its front, absorbs 17.7 by direct transitions. With only the radiative loss of a perfect absorber with that gap, a film's efficiency would be 17.5%. That is as uncertain as the absorption near the edge.", "The shift exceeds the gap that it corrects, so the strength of the absorption near the edge is uncertain. Where that absorption is strong, the index is uncertain too, even at long wavelengths. In a magnet one shift for all transitions is crude, and those within an ion's own shell, which colour many such crystals, are missing."]}, "run_times": {"this_property": ["HSE06 single point with band energies (14 atoms, 3×3×3 k-mesh, bands at 10 k-points, spin-polarised): 62 s on 16 vCPUs (AMD EPYC).", "r²SCAN single point with independent-particle optics (14 atoms, 144 k-points, 72-point k-mesh for the optics, 163 bands, k·p interpolation between the k-points, spin-polarised): 60 s on 16 vCPUs (AMD EPYC).", "r²SCAN single point with independent-particle optics (14 atoms, 144 k-points, 1 k-point for the optics, 50 empty bands, spin-polarised): 66 s on 16 vCPUs (AMD EPYC).", "Together these used 50 vCPU-minutes."]}}